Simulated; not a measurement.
{"formula": "NiRuAs6", "space_group": "C2/m", "property": "orbital make-up of the electronic states", "method": {"name": "r²SCAN, with Löwdin's projections of the states", "program": "our DFT code", "known_error": "In our tests on 61 crystals, our DFT code and VASP agreed within 0.05 eV on a centre and 1 point on a share nine times in ten, but another choice of orbitals often changes a share by 10 to 60% of itself, and typically moves a centre by 0.1 eV, or by 0.3 for an early metal's d and 0.7 for a metal's p."}, "notes": ["Our DFT code projects the states on free atoms' orbitals, made orthogonal by Löwdin's method, and our own script averages over energy, so counts and shares are approximate.", "A shell's centre is the mean energy of the middle 80% of its filled states, over all its element's atoms, and its marks are the means around their 10% and 90% points. Its count includes its share of the bonds, so a formally empty shell has one too.", "Energies are from the Fermi level, and states are counted down to −12 eV, or −17 for As 4s and As 4p. A shell may have gaps between its marks, so its centre is a mean and needn't be a level. Weight in a distant band can pull a mark far out, and the centre too.", "Densities of states are of both spins, and are converged to about 5%, except beside narrow peaks and in dips. Those at the Fermi level are averaged over about 0.1 eV, so beside a steep edge they take in its tail.", "The rest of the states lies in shells that aren't named, such as most elements' outer s, or in no orbital, as between the atoms. Most metals' empty p shells aren't projected on, so their neighbours' counts and shares take in part of that weight."], "caution": "The crystal's structure or ground state is in some doubt; see the notes after the results.", "structure": {"cell": {"a": 11.794, "b": 8.422, "c": 8.391, "beta": 134.64}, "sites": [["Ni", "4e", 0.25, 0.25, 0], ["Ru", "4f", 0.25, 0.25, 0.5], ["As", "4i", 0.1461, 0, 0.3014], ["As", "4i", 0.1494, 0, 0.9966], ["As", "8j", 0.003, 0.3464, 0.651], ["As", "8j", 0.1541, 0.3521, 0.1523]], "relaxed_in": "r²SCAN", "starting_structure": "a calculated one from the Alexandria database"}, "values": {"filled_shells": {"Ni 3d": {"electrons_per_atom": 8.7, "centre_eV": -2.84, "lower_mark_eV": -4.3, "upper_mark_eV": -1.9}, "Ru 4d": {"electrons_per_atom": 7.4, "centre_eV": -2.45, "lower_mark_eV": -5.5, "upper_mark_eV": -0.9}, "As 4s": {"electrons_per_atom": 1.7, "centre_eV": -11.11, "lower_mark_eV": -13.8, "upper_mark_eV": -6.2}, "As 4p": {"electrons_per_atom": 3.3, "centre_eV": -3.62, "lower_mark_eV": -8.1, "upper_mark_eV": -1.1}}, "states_at_the_fermi_level_per_eV_per_atom": 0.031, "mean_states_per_eV_per_atom_in_ranges_from_the_fermi_level": {"−1.5 to 0 eV": 0.53, "−0.3 to 0 eV": 0.046, "0 to 0.3 eV": 0.047, "0 to 1.5 eV": 0.32}, "shares_at_the_fermi_level_percent": {"As 4p": 44, "Ni 3d": 26, "As 4s": 12, "Ru 4d": 12, "the rest": 5}, "states_at_the_fermi_level_per_eV_per_atom_of_its_element": {"Ni 3d": 0.064, "Ru 4d": 0.03, "As 4s": 0.005, "As 4p": 0.018}}, "ground_state": {"method": "r²SCAN", "program": "our DFT code", "energy_above_hull_meV_per_atom": 0, "magnetic_order": "none"}, "notes_on_the_results": {"notes": ["Within 1.5 eV of the Fermi level the density of states, per eV and atom and averaged over about 0.1 eV, is highest (0.88) at −1.25 eV. Within 1.5 eV of the Fermi level it is lowest (0.029) at +0.05 eV.", "The remaining notes are on the crystal's structure and ground state.", "The ground state's bands, in r²SCAN, touch or overlap only slightly, and that functional can close a real gap."]}, "run_times": {"this_property": ["Our DFT code, r²SCAN single point with density of states (16 atoms, 6×6×6 k-mesh, 11×11×11 k-mesh for the density of states): 81 s on 16 vCPUs (AMD EPYC)."]}}